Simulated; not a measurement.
{"formula": "Sn2Ta2O7", "space_group": "Fd-3m", "property": "relaxed structure and ground state", "method": {"name": "optB86b-vdW", "program": "VASP 6.6.1", "in_general": "The crystal is relaxed with density functional theory in VASP, a plane-wave PAW code, using optB86b-vdW, a nonlocal van der Waals functional, with spin. DFT starts from a learned potential's guess (PET-MAD or PET-OMat) where that lies near the starting structure, and from the starting structure too where the guess goes far. A few collinear magnetic orders are tried wherever a moment survives, and the relaxation keeps the starting symmetry unless such an order lowers it. All this is at 0 K, for perfectly ordered crystals, without zero-point energy, spin–orbit coupling or a Hubbard U. VASP gives the energies, forces and stresses, and our own optimiser moves the atoms and the cell, with the stress corrected for the finite cutoff."}, "values": {"volume_Å3_per_atom": 13.76, "density_g_per_cm3": 7.81, "formation_energy_eV_per_atom": -2.377, "band_gap_eV": 1.51, "least_direct_gap_eV": 1.65, "magnetic_order": "none"}, "structure": {"origin_choice": 2, "cell": {"a": 10.657}, "sites": [["Sn", "16c", 0, 0, 0], ["Ta", "16d", 0.5, 0.5, 0.5], ["O", "8a", 0.125, 0.125, 0.125], ["O", "48f", 0.4373, 0.125, 0.125]], "relaxed_in": "optB86b-vdW", "starting_structure": "a calculated one from the Materials Project", "before_relaxation": {"space_group": "Fd-3m", "origin_choice": 2, "cell": {"a": 10.729}, "sites": [["Sn", "16c", 0, 0, 0], ["Ta", "16d", 0.5, 0.5, 0.5], ["O", "8a", 0.125, 0.125, 0.125], ["O", "48f", 0.438, 0.125, 0.125]]}}, "notes_on_the_results": {"notes": ["Relaxed Sn₂Ta₂O₇: space group Fd-3m, 22 atoms in the primitive cell, 13.76 Å³ per atom, 7.81 g/cm³", "Neighbours: Sn has 8 O (2 at 2.31 and 6 at 2.74 Å, the nearest two 180° apart). Ta has 6 O at 2.00 Å [TaO₆ octahedron]. O1 has 4 Sn at 2.31 Å. O2 has 2 Ta at 2.00 Å (141° apart) and 2 Sn at 2.74 Å. The shortest Sn–Sn distance is 3.77 Å, Sn–Ta 3.77 Å and Ta–Ta 3.77 Å.", "Formation energy: −2.377 eV per atom, from white Sn (space group I4_1/amd; optB86b-vdW puts this form 23 meV per atom lower than grey Sn), bcc Ta (space group Im-3m) and O₂ molecules.", "Magnetism: no moments survive from a start with parallel spins.", "Band gap (optB86b-vdW): 1.51 eV, indirect, from L to Γ. The least direct gap is 1.65 eV, at L."]}, "run_times": {"this_calculation": ["VASP, optB86b-vdW single point, 2 runs (22 atoms): 70 s (16 k-points, spin-polarised, light settings) and 77 s (4×4×4 k-mesh) on 32 vCPUs (Intel Xeon).", "The learned potential PET-OMat, finite-difference Hessian to precondition DFT's relaxation (22 atoms): 14 s on 4 vCPUs (Intel Xeon).", "VASP, optB86b-vdW relaxation (22 atoms, 16 k-points, 3 steps): 2.0 min on 32 vCPUs (Intel Xeon).", "VASP, optB86b-vdW single point with band energies (22 atoms, 3×3×3 k-mesh, bands at 28 k-points): 3.5 min on 32 vCPUs (Intel Xeon).", "Together these used 4.3 vCPU-hours."]}}